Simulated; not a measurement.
{"formula": "La2Au7Zn12", "space_group": "P-3", "property": "Mössbauer parameters", "of": {"nucleus": "197Au"}, "method": {"name": "r²SCAN", "program": "dft", "known_error": "Those of linear gold(I) were 11 to 38% too small, and those of square-planar gold(III) up to 1.9 mm/s off, most of all where the measured one is near zero."}, "notes": ["Spin–orbit coupling is left out, which can move the gradients at and beside Au. In our tests it moved some heavy elements' by next to nothing, and Bi's in Bi₂Se₃ by over half.", "The line was fitted to shifts from −1.47 to +2.45 mm/s, so one outside that range may be further off."], "values": {"sites": {"Au1": {"isomer_shift_mm_per_s": null, "quadrupole_splitting_mm_per_s": 1.33, "Vzz_1e21_V_per_m2": 12.6, "asymmetry": 0, "Vzz_axis": "along c"}, "Au2": {"isomer_shift_mm_per_s": null, "quadrupole_splitting_mm_per_s": 1.08, "Vzz_1e21_V_per_m2": 9.79, "asymmetry": 0.49, "Vzz_axis": "at 30° to its shortest bond (to Zn)"}}}, "structure": {"cell": {"a": 10.231, "c": 4.296}, "sites": [["La", "2d", "1/3", "2/3", 0.2521], ["Au", "1a", 0, 0, 0], ["Au", "6g", 0.1137, 0.4063, 0.7484], ["Zn", "6g", 0.0501, 0.6216, 0.752], ["Zn", "6g", 0.1278, 0.8615, 0.2556]], "relaxed_in": "r²SCAN", "starting_structure": "a calculated one from the Alexandria database"}, "ground_state": {"method": "r²SCAN", "program": "dft", "energy_above_hull_meV_per_atom": 48, "magnetic_order": "none"}, "notes_on_the_results": {"notes": ["The parameters are for atoms at rest. Velocities are for the γ ray of 77.3 keV. The splitting has the sign of eQVzz, for the ground level's tabulated quadrupole moment Q of +547 mb (Stone, IAEA, INDC(NDS)-0833, 2021). A site's number counts its element's sites in the structure's order.", "At Au1 the isomer shift comes out as +5.42 mm/s.", "At Au2 the isomer shift comes out as +4.91 mm/s.", "By Löwdin's projections in the DFT code, Au1's d orbitals hold 9.81 electrons, and dxy + dx²−y² − (dxz + dyz)/2 − dz² is −0.04, with z along the axis of Vzz; Au2's d orbitals hold 9.73 electrons, and dxy + dx²−y² − (dxz + dyz)/2 − dz² is −0.01, with z along the axis of Vzz. These counts move charge from anions to cations, so they compare only between sites with like neighbours, and to about 0.03 electron. A positive imbalance makes Vzz more positive, but uneven p orbitals, which aren't counted, often outweigh it.", "The isomer shift is against a source in Pt, from the density at the nucleus by a straight line that is fitted to the measured shifts of 12 sites. It misses those by nearly a fifth of their range, so the shift isn't given as a value."]}, "run_times": {"this_property": ["r²SCAN single point with electric field gradients (21 atoms, 648 k-points): 52 s on 16 vCPUs (Intel Xeon).", "r²SCAN single point with electric field gradients on a coarser k-mesh as a check (21 atoms, 300 k-points): 2.8 min on 4 vCPUs (Intel Xeon).", "r²SCAN single point (21 atoms, 300 k-points): 18 s on 16 vCPUs (AMD EPYC).", "Together these used 30 vCPU-minutes."]}}